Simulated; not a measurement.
{"material": "amorphous Si₇₉B₂₁ oxynitride with 24% N", "family": "silicate glasses and oxynitrides", "design": {"base": "Si", "second": "B", "second_percent": 21, "third": null, "third_percent": 0, "fourth": null, "fourth_percent": 0, "nitrogen": 24}, "nominal_atomic_percent": {"B": 7.8, "N": 15.08, "O": 47.77, "Si": 29.35}, "method": "One cell of this glass, which learned potentials quenched from the melt and DFT then relaxed. One cell's values scatter about the glass's. Springs kept the hot anions from pairing. So fast a quench leaves more disorder than a real glass has, and the composition may really crystallise or unmix. VASP then calculated the cells in r²SCAN+rVV10 at one k-point, without spin. A cell counts as relaxed if no force is over 0.15 eV/Å. A learned potential proposes how the ions follow a strain or a field, and directions in which it slides are pinned. That can leave one cell's modulus a fifth too high. The moduli are Voigt's averages, an upper bound. Neighbours are counted within 1.32 times the cation's usual distance to its three nearest anions, and their means are over the cations. The mean bond length averages each kind of bond's median. The formation energy is from the elements' crystals and molecules, whose runs had their own cutoff and k-meshes, with no correction. The electrons' responses are plain r²SCAN's. The spectrum is of independent electrons on a finer mesh, with the empty bands raised by HSE06's shift. Tauc's line is fitted where α is 30,000 to 200,000 per cm, and no gap is given where it ends well below the cells' lowest transitions. The index is at 633 nm, from ε∞ in a finite field, with that spectrum's dispersion.", "check_against_measurements": {"summary": "Against measurements on dense films and bulk glasses of oxides and oxynitrides, this method's mean error, and its root-mean-square error in a change, were: density 1% low and 5% (45 cases); Young's modulus 18% low and 21% (29 cases); index 1% high and 3% (34 cases); dielectric constant κ 3% low and 37% (76 cases); Tauc gap 13% low and 23% (31 cases, and 1 with no value). Over amorphous materials of all sorts, they were 1% high and 2% for 50 bond lengths, and 1% high and 13% for 53 coordination numbers. No formation energy or thermal conductivity was compared.", "properties": {"density": {"bar": "met", "least_change_taken_as_resolved": "12%"}, "Young's modulus": {"bar": "missed, with an error in a change of 21% (23% among films), against a bar of 11% and 64% for predicting no change", "least_change_taken_as_resolved": "26%"}, "refractive index": {"bar": "missed, with an error in a change of 4.1% among films, against a bar of 3.5% and 19% for predicting no change", "least_change_taken_as_resolved": "7%"}, "dielectric constant κ": {"bar": "missed, with an error in a change of 37% (45% among films), against a bar of 15% and 90% for predicting no change", "least_change_taken_as_resolved": "57%"}, "Tauc gap": {"bar": "missed, with an error in a change of 23%, against a bar of 9% and 39% for predicting no change", "least_change_taken_as_resolved": "26%"}, "mean bond length": {"bar": "missed, with an error in a change of 2.7% among films, against a bar of 2% and 22% for predicting no change", "least_change_taken_as_resolved": "4%"}, "mean coordination number": {"bar": "missed, with an error in a change of 13% (15% among films), against a bar of 10% and 69% for predicting no change", "least_change_taken_as_resolved": "17%"}}}, "caution": "Some of these results are doubtful; see the notes after them.", "atoms_in_the_cell": {"B": 8, "N": 14, "O": 47, "Si": 28}, "density_g_per_cm3": 2.288, "youngs_modulus_gpa": 82.883, "mean_coordination": 3.75, "mean_bond_length_angstrom": 1.606, "formation_energy_ev_per_atom": -2.362, "bulk_modulus_gpa": 58.572, "shear_modulus_gpa": 32.782, "failures": [], "structure_from_the_learned_potential": {"cubic_cell_side_angstrom": 11.002, "positions_angstrom": {"B": [[7.696, 6.178, 4.438], [6.911, 10.229, 8.731], [0.846, 4.282, 3.734], [10.524, 10.118, 5.661], [3.543, 8.602, 4.865], [10.356, 7.639, 8.727], [1.864, 10.589, 5.249], [2.768, 5.414, 7.729]], "N": [[10.539, 6.875, 9.978], [6.84, 5.406, 0.691], [2.735, 4.283, 8.525], [5.533, 0.288, 5.849], [10.249, 9.022, 9.09], [3.082, 9.978, 4.913], [10.425, 1.95, 0.825], [1.792, 5.665, 6.587], [9.57, 8.519, 3.53], [7.703, 9.897, 9.877], [7.815, 10.446, 7.628], [9.798, 0.788, 9.293], [7.532, 8.396, 1.353], [5.487, 10.061, 0.419]], "O": [[1.684, 0.922, 5.114], [5.642, 2.985, 4.769], [1.397, 8.554, 0.047], [0.833, 9.823, 5.708], [3.82, 5.059, 4.787], [10.557, 7.101, 7.514], [4.4, 4.134, 1.355], [1.113, 0.097, 10.724], [7.873, 2.823, 0.995], [2.804, 7.491, 4.818], [10.193, 5.197, 5.957], [1.025, 2.52, 7.164], [4.351, 1.488, 1.182], [3.516, 2.804, 3.328], [0.961, 2.43, 9.728], [1.103, 3.363, 4.692], [8.095, 0.122, 1.233], [7.488, 9.695, 4.912], [9.068, 4.608, 10.338], [4.932, 8.707, 4.741], [2.034, 2.792, 1.248], [8.043, 7.135, 5.35], [3.295, 9.779, 9.854], [6.017, 5.477, 8.202], [6.862, 3.518, 9.678], [10.028, 0.326, 5.191], [10.068, 9.035, 0.891], [5.554, 10.304, 8.684], [1.384, 5.535, 3.848], [6.043, 2.746, 7.323], [7.649, 1.301, 5.568], [2.993, 10.247, 1.412], [4.407, 5.636, 10.301], [8.153, 4.198, 7.354], [5.122, 6.821, 1.623], [5.244, 7.895, 9.478], [9.482, 2.923, 5.365], [0.468, 4.573, 0.21], [9.675, 9.142, 6.083], [0.066, 4.677, 8.512], [3.352, 2.732, 5.902], [5.029, 10.851, 3.089], [0.081, 3.912, 2.664], [3.66, 6.485, 7.878], [7.836, 4.865, 4.785], [7.282, 6.497, 3.19], [8.906, 1.61, 3.131]], "Si": [[10.529, 5.203, 10.088], [7.164, 10.701, 6.114], [6.733, 4.011, 8.144], [8.863, 4.307, 5.905], [3.569, 2.802, 1.715], [9.103, 1.533, 4.708], [4.862, 9.444, 9.881], [0.485, 3.275, 1.224], [4.859, 6.385, 8.951], [8.696, 8.563, 4.922], [4.478, 10.903, 1.55], [0.196, 5.689, 7.089], [10.853, 8.436, 10.619], [6.045, 1.943, 5.925], [10.995, 1.222, 10.3], [4.727, 10.367, 4.619], [6.768, 6.857, 1.71], [2.448, 5.947, 5.026], [1.4, 3.36, 8.511], [2.188, 9.967, 0.025], [9.057, 8.64, 2.046], [8.845, 1.604, 1.484], [7.678, 4.086, 10.978], [1.768, 2.373, 5.751], [4.089, 3.475, 4.662], [9.131, 10.354, 8.932], [5.094, 5.427, 0.715], [7.199, 9.93, 0.476]]}}, "structure_relaxed_by_dft": {"cubic_cell_side_angstrom": 10.974, "positions_angstrom": {"B": [[7.653, 6.144, 4.449], [6.886, 10.207, 8.698], [0.828, 4.272, 3.729], [10.501, 10.061, 5.641], [3.55, 8.575, 4.825], [10.338, 7.637, 8.697], [1.863, 10.546, 5.205], [2.782, 5.39, 7.705]], "N": [[10.515, 6.864, 9.953], [6.805, 5.404, 0.703], [2.738, 4.278, 8.514], [5.527, 0.289, 5.819], [10.232, 9.019, 9.071], [3.087, 9.955, 4.855], [10.39, 1.94, 0.83], [1.795, 5.632, 6.564], [9.554, 8.456, 3.536], [7.681, 9.87, 9.845], [7.796, 10.421, 7.602], [9.748, 0.808, 9.267], [7.505, 8.375, 1.365], [5.472, 10.038, 0.409]], "O": [[1.666, 0.908, 5.096], [5.65, 2.988, 4.755], [1.399, 8.518, 0.068], [0.84, 9.762, 5.662], [3.815, 5.039, 4.764], [10.53, 7.085, 7.493], [4.35, 4.147, 1.344], [1.08, 0.077, 10.692], [7.84, 2.826, 1.018], [2.811, 7.469, 4.792], [10.176, 5.192, 5.928], [1.025, 2.5, 7.152], [4.342, 1.497, 1.144], [3.531, 2.765, 3.316], [0.957, 2.433, 9.715], [1.116, 3.348, 4.674], [8.079, 0.112, 1.24], [7.475, 9.665, 4.885], [9.042, 4.606, 10.328], [4.947, 8.684, 4.716], [2.011, 2.777, 1.27], [7.997, 7.1, 5.371], [3.275, 9.769, 9.825], [6.037, 5.477, 8.178], [6.841, 3.51, 9.671], [9.994, 0.295, 5.172], [10.032, 9.016, 0.896], [5.529, 10.31, 8.648], [1.371, 5.525, 3.833], [6.043, 2.739, 7.309], [7.635, 1.303, 5.548], [2.982, 10.233, 1.417], [4.395, 5.647, 10.255], [8.156, 4.184, 7.35], [5.076, 6.824, 1.622], [5.248, 7.897, 9.426], [9.49, 2.899, 5.372], [0.467, 4.569, 0.23], [9.641, 9.1, 6.084], [0.065, 4.668, 8.492], [3.361, 2.698, 5.886], [5.051, 10.84, 3.063], [0.04, 3.902, 2.673], [3.676, 6.469, 7.822], [7.827, 4.828, 4.776], [7.208, 6.48, 3.216], [8.877, 1.606, 3.133]], "Si": [[10.506, 5.194, 10.069], [7.153, 10.672, 6.087], [6.731, 3.998, 8.134], [8.862, 4.282, 5.899], [3.553, 2.796, 1.703], [9.097, 1.521, 4.704], [4.845, 9.436, 9.841], [0.465, 3.264, 1.236], [4.866, 6.386, 8.905], [8.667, 8.513, 4.925], [4.474, 10.888, 1.533], [0.204, 5.681, 7.067], [10.824, 8.42, 10.598], [6.025, 1.94, 5.91], [10.952, 1.228, 10.271], [4.731, 10.344, 4.586], [6.724, 6.847, 1.732], [2.446, 5.933, 5.006], [1.405, 3.352, 8.493], [2.174, 9.94, 0.034], [9.027, 8.632, 2.061], [8.816, 1.602, 1.489], [7.651, 4.087, 10.969], [1.768, 2.354, 5.736], [4.089, 3.456, 4.645], [9.103, 10.337, 8.907], [5.056, 5.433, 0.709], [7.184, 9.9, 0.471]]}}, "notes_on_the_results": {"known_limit": "Over the 6 cells of amorphous Si₇₉B₂₁ oxynitride with 24% N, 7 of the 47 B atoms have only two neighbours. The learned potential's fast quench often leaves such atoms, so boron's coordination here, and the properties that depend on it, needn't be a real glass's."}, "run_times": ["melt and quench on the learned potential PET-MAD-S 1.6 (with VASP's single points, to correct its pressure), 6 runs (97 to 105 atoms): 6,856 to 9,056 s each on 4 vCPUs (AMD EPYC).", "r²SCAN+rVV10 relaxation in VASP, 6 runs (97 to 105 atoms): 267 to 543 s each on 16 vCPUs (AMD EPYC, Intel Xeon).", "r²SCAN response to a field in VASP, 4 runs (97 to 105 atoms): 976 to 1,589 s each on 16 vCPUs (AMD EPYC, Intel Xeon).", "r²SCAN response to a field in VASP (again, by damped steps, as the Born charges had missed their sum rule), 2 runs (102 to 105 atoms): 1,677 to 2,331 s each on 16 vCPUs (AMD EPYC).", "r²SCAN+rVV10 force constants in VASP, 4 runs (97 to 105 atoms): 441 to 507 s each on 16 vCPUs (AMD EPYC, Intel Xeon).", "r²SCAN+rVV10 elastic constants in VASP, 6 runs (97 to 105 atoms): 582 to 1,439 s each on 16 vCPUs (AMD EPYC, Intel Xeon).", "HSE06 levels in VASP, 4 runs (97 to 105 atoms): 99 to 274 s each on 16 vCPUs (AMD EPYC, Intel Xeon).", "r²SCAN optical spectrum in VASP, 4 runs (97 to 105 atoms): 324 to 706 s each on 16 vCPUs (AMD EPYC, Intel Xeon)."]}